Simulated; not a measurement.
{"formula": "AgGaTe2", "space_group": "I-42d", "property": "relaxed structure and ground state", "method": {"name": "MS2", "program": "VASP 6.6.1", "in_general": "The crystal is relaxed with density functional theory in VASP, a plane-wave PAW code, using MS2, a meta-GGA functional, with spin. DFT starts from a learned potential's guess (PET-MAD or PET-OMat) where that lies near the starting structure, and from the starting structure too where the guess goes far. A few collinear magnetic orders are tried wherever a moment survives, and the relaxation keeps the starting symmetry unless such an order lowers it. All this is at 0 K, for perfectly ordered crystals, without zero-point energy, spin–orbit coupling, a Hubbard U or long-range dispersion forces. VASP gives the energies, forces and stresses, and our own optimiser moves the atoms and the cell, with the stress corrected for the finite cutoff. In our tests, runs on one structure settled in states up to 0.17 eV per atom apart, and volumes were up to 8% too small.", "caveats": ["Spin–orbit coupling, which is left out, may narrow or close this gap. In our tests on 257 tellurides, pooled over methods from PBE and r²SCAN to hybrids and G₀W₀, it took 0.2 eV off the gap in the median, and up to 0.6."]}, "structure": {"cell": {"a": 6.29, "c": 12.09}, "sites": [["Ag", "4a", 0, 0, 0], ["Ga", "4b", 0, 0, 0.5], ["Te", "8d", 0.2649, 0.25, 0.125]], "relaxed_in": "MS2", "starting_structure": "a measured one from the Crystallography Open Database", "before_relaxation": {"space_group": "I-42d", "cell": {"a": 6.288, "c": 11.94}, "sites": [["Ag", "4a", 0, 0, 0], ["Ga", "4b", 0, 0, 0.5], ["Te", "8d", 0.26, 0.25, 0.125]]}}, "values": {"volume_Å3_per_atom": 29.9, "density_g_per_cm3": 6.01, "formation_energy_eV_per_atom": -0.237, "band_gap_eV": 0.57, "least_direct_gap_eV": 0.57, "magnetic_order": "none"}, "measured": ["Measured at an unlisted temperature: a = 6.288 Å and c = 11.940 Å (Hahn et al., Zeitschrift für anorganische und allgemeine Chemie, 1953; COD 1509354). The relaxed volume is 1.3% larger. In the measured cell, the relaxed fractional coordinates put every atom within 0.04 Å of its measured place."], "notes_on_the_results": {"notes": ["Relaxed AgGaTe₂: space group I-42d, 8 atoms in the primitive cell, 29.90 Å³ per atom, 6.01 g/cm³", "Neighbours: Ag has 4 Te at 2.74 Å [AgTe₄ tetrahedron]. Ga has 4 Te at 2.64 Å [GaTe₄ tetrahedron]. Te has 2 Ga at 2.64 Å and 2 Ag at 2.74 Å.", "Formation energy: −0.237 eV per atom, from fcc Ag (space group Fm-3m), α-Ga (space group Cmce) and trigonal Te (space group P3_121).", "Magnetism: no moments survive from a start with parallel spins.", "Band gap (MS2): 0.57 eV, direct, at Γ. Spin–orbit coupling, which is left out, may narrow or close this gap. In our tests on 257 tellurides, pooled over methods from PBE and r²SCAN to hybrids and G₀W₀, it took 0.2 eV off the gap in the median, and up to 0.6."]}, "run_times": {"this_calculation": ["VASP, MS2 single point, 3 runs (8 atoms): from 4.4 min (128 k-points) to 5.3 min (5×5×5 k-mesh) on 4 vCPUs, summing to 14 min.", "The learned potential PET-OMat, finite-difference Hessian to precondition DFT's relaxation (8 atoms): 7 s on 4 vCPUs (Intel Xeon).", "VASP, MS2 relaxation (8 atoms, 36 k-points, 3 steps): 6.2 min on 16 vCPUs (Intel Xeon).", "VASP, MS2 single point with band energies (8 atoms, 5×5×5 k-mesh, bands at 64 k-points): 5.7 min on 16 vCPUs (AMD EPYC).", "Together these used 4.1 vCPU-hours."]}}